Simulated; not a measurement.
{"what": "the Zr 3d, Al 2p and O 1s XPS lines at a defect", "defect": "a vacancy of O", "place": "2.0 Å into the amorphous Al₂O₃ from interface 2, amorphous ZrO₂ over amorphous Al₂O₃", "stack": "amorphous ZrO₂ on amorphous Al₂O₃", "series": ["XPS lines: the O vacancy in a stack of amorphous ZrO₂ on amorphous Al₂O₃, by its depth at interface 2, amorphous ZrO₂ over amorphous Al₂O₃"], "model": "The clean cell has 250 atoms and is 11.0 × 11.0 Å in the plane. It repeats 12 Å of amorphous ZrO₂ and 11 Å of amorphous Al₂O₃, with no vacuum. The periodic stack has 12 Å of amorphous ZrO₂ and 11 Å of amorphous Al₂O₃, with two abrupt interfaces and no hydrogen. Both glasses were melted and quenched together, with walls to keep their cations from mixing, on the learned potential NEP89, and then annealed on the learned potential PET-MAD, while a restraint kept the layers from polarising along the normal. This one was chosen from 8 that r²SCAN relaxed, by their energies, gaps, built-in fields and odd coordinations. It was made with Hf, of which Zr then replaced all. r²SCAN aged it by keeping whichever of 294 local disturbances lowered it, and relaxed its atoms and its period at a fixed area. The glass rearranged a little on that replacement, with atoms moving by up to 1.3 Å. It is one model of many possible local structures.", "method": "XPS binding energies by ΔSCF in VASP 6.6.1, with plane waves to 420 eV and PAW potentials, in the screened hybrid HSE06, the meta-GGA r²SCAN and the GGA PBEsol, each self-consistent. A binding energy is the total energy with one core electron taken from one atom, less the ground state's, with the atoms held. The valence electrons relax about the hole. The hole is spherical and has no spin, and the other core electrons are frozen, so there are no multiplets, spin–orbit splittings, satellites or widths. The structures were relaxed beforehand in our DFT code's HSE06. The runs have the one k-point (¼, ¼, ¼). The electron leaves the cell, and the hole's periodic images are removed by this study's own solution of Komsa and Pasquarello's model, with the layers' calculated optical permittivities. That leaves a lone hole at its nearest interface, with the thick layer on each side going on for ever, and with any layer of under 8.5 Å between them as it is. No layer has free carriers. The defect has the lowest form that a search found near its site, from starts that were built by rule or proposed by learned potentials. It's named as it was built, and its bonds show what it became. Only a few of the added and near atoms have a hole. Most near ones were picked for a bond to an added atom or for the largest change of their potential in our DFT code, so they aren't typical. Each charge has the spin that a search for lower electronic states found in our DFT code, and keeps it with the hole. Of the charges that stayed at the defect, those given are up to three that HSE06 has lowest as the Fermi level crosses the gap of amorphous ZrO₂, with the one at its top, and the neutral one of a bare O vacancy. None under −4 was tried, and those over +4 only for some impurities and added protons. The defect's own images are removed by that model too, with static permittivities, and its cell is lined up with the clean stack at the far atoms. The PAW files are Al_GW, O and Zr_sv. VASP's warning from BRMIX comes once, as a charged cell's run starts from neutral atoms' densities, and is harmless there. Where mixing didn't settle, a run went on by direct minimisation, and any error from FEXCP is that first try's.", "known_errors": "Against measurements, this study's HSE06 values (r²SCAN's at metals) were off on average by 0.32 eV (28.4%) in 55 shifts of atoms at interfaces or defects (with the right sign in 50 of the 51 of 0.3 eV or more), 0.33 eV (12.1%) in 16 shifts between layers (with the right sign in 16 of the 16 of 0.3 eV or more) and 0.42 eV (42% of a typical shift of 1 eV) in 38 lines counted from another element's or from a metal's Fermi level. Our marks are 25% with nine right signs in ten for each of the first two groups, and 0.5 eV for the third. By those, the first misses. Without GeO₂'s values, whose miss led us to change Ge's PAW file, the first group was 0.29 eV (26.6%) off, and the first misses. 49 more measured values have no calculated one. A measured peak's assignment to a bonding is itself often inferred, and some were measured on another shell, as Ga's and Ge's 3d. Of the shifts in the first two groups, O's 12 were 0.50 eV (32.1%) off. As a test of the frozen core, HSE06's shifts between gas molecules were set against all-electron ΔSCF in PySCF: Zr 3d was, in one shift, 0.09 eV (4%) too large; Al 2p was, on average over 2 shifts, 0.15 eV (12%) off; O 1s was, on average over 15 shifts, 0.02 eV (1%) off. In r²SCAN, a cell of twice the area moved six shifts in three clean stacks by up to 0.04 eV (4% of a shift of 1 eV), and a 4 × 4 mesh of k-points by up to 0.01. A shift between two layers includes this model's interface dipole. Its error can only be judged from the band offsets, which have the functional's own error too. Over this study's defects the size checks average 0.02, 0.03 and 0.07 eV at charges 0, ±1 and ±2 (about 9, 3 and 6% of the initial-state changes), though far-reaching forms have none. At ±3 and ±4, where few have one, the correction for the defect's images averages 0.4 eV (25%). No higher charge has one, so those are the least sure. ", "notes": ["With the defect in charge +2, 14 bonds beyond the defect's own atoms have formed or broken, so the changes include a rearrangement of the stack."], "conventions": "A shift is positive where the binding energy is higher, and counts from a layer's mean line in the clean stack: Zr 3d and O 1s from that of the amorphous ZrO₂ and Al 2p from that of the amorphous Al₂O₃. A mean line is that of the layer's regular inner atoms, with their mean initial state and the mean screening of up to three of them. A shift's initial-state part is that of the core's Kohn–Sham level in the ground state, and its final-state part is the rest, which comes from how the hole is screened. Each binding energy is calculated as a difference from the same line in a gas, and put on an absolute scale by the measured Al 2p at 79.33 eV in Al(C₅H₇O₂)₃ (as given in Schaaf, Lawrence Berkeley Laboratory preprint LBL-4176, 1975, on an old scale that is probably about 0.2 eV low) and O 1s at 539.9 eV in H₂O (as given in Huang, J. Chem. Theory Comput., 20, 7990, 2024). A shift uses no measured value. The valence edge of amorphous ZrO₂ is its bulk's, at the layer's middle in the clean stack, in each functional's own bands, and a crystal's includes spin–orbit coupling. Its distance from this cell's last filled level is our DFT code's, with r²SCAN's for PBEsol. A measurement from the Fermi level is higher by that level's height over the edge. An IAO charge is an atom's charge in our DFT code's intrinsic atomic orbitals, in HSE06, without the hole. Atoms keep their numbers in the clean stack. A depth counts from the plane that divides two layers, which an interface's own atoms can lie on either side of. Interface 1 is amorphous ZrO₂ under amorphous Al₂O₃. Interface 2 is amorphous ZrO₂ over amorphous Al₂O₃. Added atoms follow the last. A change is an atom's binding energy with the defect, less its own in the clean stack. Places in Å count from the defect's centre, with z across the layers. A size check is what a cell of twice the area, relaxed again, would add to a line's initial-state part, going by the potential at that atom in our DFT code's HSE06. The values don't include it.", "mean_lines_of_the_clean_stack": [{"line": "Zr 3d", "layer": "amorphous ZrO₂", "inner_atoms": 21, "of_which_a_hole_counts_in_the_mean": 3, "shift_eV": "the zero", "Zr 3d binding energy from the valence edge of amorphous ZrO₂, less that of gaseous ZrF₄ from the vacuum, eV": {"HSE06": -11.94, "r²SCAN": -11.14, "PBEsol": -10.84}, "standard_deviation_of_their_initial_state_shifts_in_PBEsol_eV": 0.17, "slope_of_the_layer's_initial_state_shifts_along_z_in_PBEsol_eV_per_nm": -0.05, "part of the line that is screening by the other layers, in the continuum model, eV": 0.04}, {"line": "O 1s", "layer": "amorphous ZrO₂", "inner_atoms": 39, "of_which_a_hole_counts_in_the_mean": 3, "shift_eV": "the zero", "O 1s binding energy from the valence edge of amorphous ZrO₂, eV": {"HSE06": 527.23, "r²SCAN": 527.95, "PBEsol": 528.38}, "standard_deviation_of_their_initial_state_shifts_in_PBEsol_eV": 0.19, "slope_of_the_layer's_initial_state_shifts_along_z_in_PBEsol_eV_per_nm": -0.05, "part of the line that is screening by the other layers, in the continuum model, eV": 0.04}, {"line": "Al 2p", "layer": "amorphous Al₂O₃", "inner_atoms": 23, "of_which_a_hole_counts_in_the_mean": 3, "shift_eV": "the zero", "Al 2p binding energy from the valence edge of amorphous ZrO₂, eV": {"HSE06": 71.8, "r²SCAN": 72.52, "PBEsol": 72.81}, "standard_deviation_of_their_initial_state_shifts_in_PBEsol_eV": 0.24, "slope_of_the_layer's_initial_state_shifts_along_z_in_PBEsol_eV_per_nm": -0.32, "part of the line that is screening by the other layers, in the continuum model, eV": -0.06}, {"line": "O 1s", "layer": "amorphous Al₂O₃", "inner_atoms": 39, "of_which_a_hole_counts_in_the_mean": 3, "shift_eV": {"HSE06": 0.86, "r²SCAN": 0.94, "PBEsol": 0.85}, "O 1s binding energy from the valence edge of amorphous ZrO₂, eV": {"HSE06": 528.09, "r²SCAN": 528.88, "PBEsol": 529.23}, "standard_deviation_of_their_initial_state_shifts_in_PBEsol_eV": 0.44, "slope_of_the_layer's_initial_state_shifts_along_z_in_PBEsol_eV_per_nm": -0.32, "part of the line that is screening by the other layers, in the continuum model, eV": -0.08}], "the_same_atoms_in_the_clean_stack": [{"atom": "Zr32", "place": "0.4 Å into the amorphous ZrO₂ from interface 2", "bonds_angstrom": {"O42": 1.978, "O108": 2.02, "O187": 2.046, "O230": 2.088, "O105": 2.154, "O203": 2.425}, "iao_charge": 1.64, "Zr 3d shift, eV": {"HSE06": -0.01, "r²SCAN": -0.01, "PBEsol": 0.01}, "parts_of_PBEsol's_shift_eV": {"initial_state": -0.18, "final_state": 0.19}}, {"atom": "Al141", "place": "1.7 Å into the amorphous Al₂O₃ from interface 2", "bonds_angstrom": {"O65": 1.709, "O180": 1.772, "O203": 1.818, "O187": 1.841, "O200": 1.996}, "iao_charge": 1.28, "Al 2p shift, eV": {"HSE06": -0.42, "r²SCAN": -0.43, "PBEsol": -0.42}, "parts_of_PBEsol's_shift_eV": {"initial_state": -0.23, "final_state": -0.19}}, {"atom": "O235", "place": "3.1 Å into the amorphous Al₂O₃ from interface 2", "bonds_angstrom": {"Al147": 1.729, "Al151": 1.781, "Al139": 1.813}, "bond_angles_degrees": [95, 125, 130], "iao_charge": -0.92, "O 1s shift, eV": {"HSE06": 0.56, "r²SCAN": 0.61, "PBEsol": 0.58}, "parts_of_PBEsol's_shift_eV": {"initial_state": -0.83, "final_state": 1.41}}, {"atom": "O230", "place": "0.3 Å into the amorphous Al₂O₃ from interface 2", "bonds_angstrom": {"Al143": 1.79, "Zr34": 2.03, "Zr32": 2.088}, "bond_angles_degrees": [107, 115, 133], "iao_charge": -0.8, "O 1s shift, eV": {"HSE06": 0.4, "r²SCAN": 0.39, "PBEsol": 0.36}, "parts_of_PBEsol's_shift_eV": {"initial_state": -0.16, "final_state": 0.52}}], "with_the_defect": [{"charge": "+2", "net_spin_moment_mu_B": 0, "Fermi levels at which our DFT code's HSE06 has it lowest of the charges that stayed at the defect, in eV over the valence edge of amorphous ZrO₂ where that layer comes nearest, in a gap of 5.06 eV": [0.0, 3.97], "place": "2.0 Å into the amorphous Al₂O₃ from interface 2", "new_bonds_angstrom": {"Zr19–O234": 2.51, "Zr32–O49": 2.49, "O60–Al151": 2.04, "O63–Al165": 2.15, "O98–Al151": 2.02, "O115–Al126": 1.83, "O119–Al160": 1.82, "Al128–O195": 2.03, "Al143–O235": 1.88, "Al153–O209": 1.88}, "broken_bonds_angstrom": {"Zr6–O234": 2.97, "Zr7–O52": 3.17, "Zr36–O184": 2.92, "Al126–O209": 2.67, "Al151–O235": 3.77, "Al160–O200": 3.48}, "atoms_with_a_hole": [{"atom": "Zr32", "which": "2.6 Å from the defect's centre", "place": "0.5 Å into the amorphous ZrO₂ from interface 2", "bonds_angstrom": {"O42": 1.935, "O108": 2.038, "O105": 2.062, "O187": 2.066, "O230": 2.241, "O49": 2.493}, "iao_charge": 1.66, "Zr 3d shift, eV": {"HSE06": 0.42, "r²SCAN": 0.4, "PBEsol": 0.39}, "parts_of_PBEsol's_shift_eV": {"initial_state": 0.21, "final_state": 0.18}, "change_eV": {"HSE06": 0.43, "r²SCAN": 0.41, "PBEsol": 0.39}, "parts_of_PBEsol's_change_eV": {"initial_state": 0.39, "final_state": 0.0}}, {"atom": "Al141", "which": "2.2 Å from the defect's centre", "place": "1.5 Å into the amorphous Al₂O₃ from interface 2", "bonds_angstrom": {"O65": 1.712, "O187": 1.714, "O180": 1.719, "O200": 1.723}, "iao_charge": 1.3, "Al 2p shift, eV": {"HSE06": -0.18, "r²SCAN": -0.23, "PBEsol": -0.21}, "parts_of_PBEsol's_shift_eV": {"initial_state": -0.04, "final_state": -0.17}, "change_eV": {"HSE06": 0.24, "r²SCAN": 0.21, "PBEsol": 0.21}, "parts_of_PBEsol's_change_eV": {"initial_state": 0.18, "final_state": 0.03}}, {"atom": "O235", "which": "1.8 Å from the defect's centre", "place": "3.2 Å into the amorphous Al₂O₃ from interface 2", "bonds_angstrom": {"Al147": 1.724, "Al139": 1.87, "Al143": 1.877}, "bond_angles_degrees": [98, 127, 134], "iao_charge": -0.89, "O 1s shift, eV": {"HSE06": 1.52, "r²SCAN": 1.56, "PBEsol": 1.44}, "parts_of_PBEsol's_shift_eV": {"initial_state": 0.26, "final_state": 1.18}, "change_eV": {"HSE06": 0.96, "r²SCAN": 0.96, "PBEsol": 0.87}, "parts_of_PBEsol's_change_eV": {"initial_state": 1.09, "final_state": -0.22}}, {"atom": "O230", "which": "2.0 Å from the defect's centre", "place": "0.6 Å into the amorphous Al₂O₃ from interface 2", "bonds_angstrom": {"Al143": 1.759, "Zr34": 2.038, "Zr32": 2.241}, "bond_angles_degrees": [106, 117, 135], "iao_charge": -0.83, "O 1s shift, eV": {"HSE06": 0.53, "r²SCAN": 0.51, "PBEsol": 0.47}, "parts_of_PBEsol's_shift_eV": {"initial_state": 0.0, "final_state": 0.47}, "change_eV": {"HSE06": 0.13, "r²SCAN": 0.12, "PBEsol": 0.1}, "parts_of_PBEsol's_change_eV": {"initial_state": 0.16, "final_state": -0.06}}], "near_atoms_angstrom": {"O235": [-1.13, -0.59, -1.21], "Al143": [-0.16, -1.94, -0.35], "Al147": [-0.96, 1.12, -1.34], "O200": [0.42, 1.88, -0.65], "O230": [-0.26, -1.51, 1.35], "Al141": [1.62, 1.37, 0.47], "O187": [1.36, 0.35, 1.83], "Zr32": [-0.59, 0.39, 2.49], "O239": [1.51, -1.66, -1.3], "O108": [-2.4, 0.4, 1.56], "O65": [2.91, 0.74, -0.45], "O212": [-2.12, 2.2, -0.55], "O174": [-1.62, -2.87, -0.84], "Al142": [3.18, -1.03, -0.82], "O183": [-0.73, 1.3, -3.11], "O180": [1.52, 2.92, 1.2], "Al139": [-2.34, -1.67, -2.15]}, "PBEsol's initial-state changes of the near atoms' lines, with no hole, eV": {"O235 1s": 1.09, "Al143 2p": 0.27, "Al147 2p": 0.26, "O200 1s": 0.42, "O230 1s": 0.16, "Al141 2p": 0.18, "O187 1s": 0.72, "Zr32 3d": 0.39, "O239 1s": 0.76, "O108 1s": 0.13, "O65 1s": 0.97, "O212 1s": 0.51, "O174 1s": -0.01, "Al142 2p": 1.03, "O183 1s": 0.45, "O180 1s": 0.18, "Al139 2p": 0.76}}, {"charge": "0", "net_spin_moment_mu_B": 0, "Fermi levels at which our DFT code's HSE06 has it lowest of the charges that stayed at the defect, in eV over the valence edge of amorphous ZrO₂ where that layer comes nearest, in a gap of 5.06 eV": [3.98, 5.06], "place": "2.0 Å into the amorphous Al₂O₃ from interface 2", "broken_bonds_angstrom": {"Al147–O183": 2.79}, "atoms_with_a_hole": [{"atom": "Zr32", "which": "2.4 Å from the defect's centre", "place": "0.4 Å into the amorphous ZrO₂ from interface 2", "bonds_angstrom": {"O42": 2.002, "O108": 2.033, "O187": 2.039, "O105": 2.106, "O230": 2.126}, "iao_charge": 1.55, "Zr 3d shift, eV": {"HSE06": -0.45, "r²SCAN": -0.43, "PBEsol": -0.36}, "parts_of_PBEsol's_shift_eV": {"initial_state": -0.32, "final_state": -0.04}, "change_eV": {"HSE06": -0.44, "r²SCAN": -0.42, "PBEsol": -0.37}, "parts_of_PBEsol's_change_eV": {"initial_state": -0.14, "final_state": -0.23}, "size_check_eV": -0.01}, {"atom": "Al141", "which": "1.8 Å from the defect's centre", "place": "1.6 Å into the amorphous Al₂O₃ from interface 2", "bonds_angstrom": {"O65": 1.721, "O180": 1.762, "O187": 1.81, "O200": 2.085}, "iao_charge": 0.96, "Al 2p shift, eV": {"HSE06": -1.16, "r²SCAN": -1.22, "PBEsol": -1.1}, "parts_of_PBEsol's_shift_eV": {"initial_state": -0.47, "final_state": -0.63}, "change_eV": {"HSE06": -0.74, "r²SCAN": -0.78, "PBEsol": -0.68}, "parts_of_PBEsol's_change_eV": {"initial_state": -0.24, "final_state": -0.44}, "size_check_eV": -0.06}, {"atom": "O235", "which": "2.4 Å from the defect's centre", "place": "3.0 Å into the amorphous Al₂O₃ from interface 2", "bonds_angstrom": {"Al147": 1.735, "Al151": 1.815, "Al139": 1.85}, "bond_angles_degrees": [92, 119, 146], "iao_charge": -0.9, "O 1s shift, eV": {"HSE06": 0.84, "r²SCAN": 0.88, "PBEsol": 0.82}, "parts_of_PBEsol's_shift_eV": {"initial_state": -0.3, "final_state": 1.12}, "change_eV": {"HSE06": 0.27, "r²SCAN": 0.27, "PBEsol": 0.24}, "parts_of_PBEsol's_change_eV": {"initial_state": 0.53, "final_state": -0.29}, "size_check_eV": -0.04}, {"atom": "O230", "which": "2.3 Å from the defect's centre", "place": "0.4 Å into the amorphous Al₂O₃ from interface 2", "bonds_angstrom": {"Al143": 1.75, "Zr34": 2.091, "Zr32": 2.126}, "bond_angles_degrees": [105, 122, 131], "iao_charge": -0.83, "O 1s shift, eV": {"HSE06": 0.6, "r²SCAN": 0.58, "PBEsol": 0.52}, "parts_of_PBEsol's_shift_eV": {"initial_state": 0.07, "final_state": 0.45}, "change_eV": {"HSE06": 0.2, "r²SCAN": 0.19, "PBEsol": 0.16}, "parts_of_PBEsol's_change_eV": {"initial_state": 0.23, "final_state": -0.07}, "size_check_eV": 0.0}], "near_atoms_angstrom": {"Al147": [-1.1, 1.0, -0.51], "Al141": [1.23, 1.22, 0.31], "Al143": [0.24, -2.23, -0.16], "O230": [-0.05, -1.77, 1.51], "O235": [-2.15, -0.27, -1.08], "Zr32": [-0.42, 0.12, 2.41], "O200": [0.13, 2.18, -1.18], "O187": [1.54, 0.42, 1.91], "O239": [1.58, -1.86, -1.29], "O65": [2.63, 0.77, -0.59], "O108": [-2.34, 0.58, 1.93], "O174": [-1.3, -2.72, -0.86], "O212": [-2.23, 2.29, -0.13], "O180": [1.29, 2.84, 0.99], "Al142": [3.15, -0.96, -0.89], "O183": [-0.59, 0.93, -3.26], "Al139": [-2.31, -1.77, -2.15]}, "PBEsol's initial-state changes of the near atoms' lines, with no hole, eV": {"Al147 2p": -0.3, "Al141 2p": -0.24, "Al143 2p": 0.06, "O230 1s": 0.23, "O235 1s": 0.53, "Zr32 3d": -0.14, "O200 1s": 0.05, "O187 1s": 0.09, "O239 1s": 0.36, "O65 1s": -0.02, "O108 1s": 0.03, "O174 1s": 0.21, "O212 1s": -0.02, "O180 1s": 0.02, "Al142 2p": 0.1, "O183 1s": -1.07, "Al139 2p": 0.19}}], "agreement_of_the_functionals_on_the_changes": {"margin": 0.1, "all methods": {"on_each_atom's_sign": {"agree": 7, "disagree": 0, "too_close_to_tell": 1}, "on_each_pair's_order": {"agree": 23, "disagree": 0, "too_close_to_tell": 5}}, "r²SCAN against HSE06": {"on_each_atom's_sign": {"agree": 8, "disagree": 0}, "on_each_pair's_order": {"agree": 23, "disagree": 0, "too_close_to_tell": 5}, "mean_difference": -0.0113, "mean_absolute_difference_as_percent_of_the_mean_size": 3.8, "mean_absolute_difference_in_changes_between_atoms_as_percent_of_their_mean_size": 3.8}, "PBEsol against HSE06": {"on_each_atom's_sign": {"agree": 7, "disagree": 0, "too_close_to_tell": 1}, "on_each_pair's_order": {"agree": 24, "disagree": 0, "too_close_to_tell": 4}, "mean_difference": -0.0163, "mean_absolute_difference_as_percent_of_the_mean_size": 11.4, "mean_absolute_difference_in_changes_between_atoms_as_percent_of_their_mean_size": 9.9}}, "median minutes for one hole on 32 CPUs, with each functional starting from the last one's orbitals": {"PBEsol": 2.6, "r²SCAN": 3.6, "HSE06": 24.5}, "run_times": ["single points of the ground state in VASP, in PBEsol, then r²SCAN, then HSE06, 3 runs (249 to 250 atoms): 1,927 to 2,557 s each on 32 vCPUs (AMD EPYC, Intel Xeon).", "single points with a core hole in VASP, in PBEsol, then r²SCAN, then HSE06, 24 runs (249 to 250 atoms): 1,366 to 2,804 s each on 32 vCPUs (AMD EPYC, Intel Xeon)."]}